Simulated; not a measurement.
{"formula": "ScWB3", "space_group": "Cmcm", "property": "electric field gradients and quadrupole couplings", "method": {"name": "r²SCAN", "program": "dft", "known_error": "In our tests on 74 crystals, 83 quadrupole couplings of various elements lay typically 10% from the measured ones, and within 25% four times in five, though small ones can be far off."}, "notes": ["The gradients are for atoms at rest. Vzz is the tensor's principal value of largest size. A coupling is the size of eQVzz/h, for the isotope's tabulated quadrupole moment Q (Stone, IAEA, INDC(NDS)-0833, 2021). A site's number counts its element's sites in the structure's order.", "Spin–orbit coupling is left out, which can move the gradients at and beside W. In our tests it moved some heavy elements' by next to nothing, and Bi's in Bi₂Se₃ by over half.", "We haven't compared a gradient at W with measurement, so the known error doesn't cover it."], "caution": "Some of these results are doubtful; see the notes after them.", "structure": {"cell": {"a": 3.326, "b": 19.226, "c": 3.105}, "sites": [["Sc", "4c", 0, 0.0712, 0.25], ["W", "4c", 0, 0.794, 0.25], ["B", "4c", 0, 0.3821, 0.25], ["B", "4c", 0, 0.4766, 0.25], ["B", "4c", 0, 0.668, 0.25]], "relaxed_in": "r²SCAN", "starting_structure": "a calculated one from the Open Quantum Materials Database"}, "values": {"sites": {"Sc": {"Vzz_1e21_V_per_m2": 1.01, "asymmetry": 0.48, "isotope": "45Sc", "quadrupole_coupling_size_MHz": 5.37, "highest_NQR_line_MHz": 1.12}, "W": {"Vzz_1e21_V_per_m2": 18.3, "asymmetry": 0.95}, "B1": {"Vzz_1e21_V_per_m2": -0.06, "asymmetry": 0.79, "Vzz_axis": "along b (towards a neighbouring B)", "isotope": "11B", "quadrupole_coupling_size_MHz": 0.057, "highest_NQR_line_MHz": 0.031}, "B2": {"Vzz_1e21_V_per_m2": -0.19, "asymmetry": 0.26, "Vzz_axis": "along c", "isotope": "11B", "quadrupole_coupling_size_MHz": 0.183, "highest_NQR_line_MHz": 0.093}, "B3": {"Vzz_1e21_V_per_m2": -0.12, "asymmetry": 0.31, "Vzz_axis": "along b", "isotope": "11B", "quadrupole_coupling_size_MHz": 0.122, "highest_NQR_line_MHz": 0.062}}}, "ground_state": {"method": "r²SCAN", "program": "dft", "energy_above_hull_meV_per_atom": 39, "magnetic_order": "none"}, "notes_on_the_results": {"notes": ["By Löwdin's projections, B1's p orbital along the axis of Vzz holds 0.87 electrons, and the two across it 0.89 each on average; B2's p orbital along the axis of Vzz holds 0.87 electrons, and the two across it 0.89 each on average; B3's p orbital along the axis of Vzz holds 0.92 electrons, and the two across it 0.88 each on average. These counts move charge from anions to cations, so they compare only between sites with like neighbours, and to about 0.03 electron. In our tests an imbalance of under 0.2 electron followed the gradient poorly.", "At Sc and W, a coarser mesh of k-points may change the gradient by up to a quarter, or by 0.04 × 10²¹ V/m² where it is small.", "Where the asymmetry is near 1, Vzz's sign and axis say little."]}, "run_times": {"this_property": ["r²SCAN single point with electric field gradients, 2 runs (10 atoms): 8 s (1,920 k-points) and 17 s (3,888 k-points) on 16 vCPUs (AMD EPYC).", "r²SCAN single point (10 atoms, 900 k-points): 19 s on 4 vCPUs (AMD EPYC).", "Together these used 7.9 vCPU-minutes."]}}